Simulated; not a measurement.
{"formula": "Cs2TeCl6", "space_group": "Fm-3m", "property": "lattice thermal conductivity", "of": {"temperature_K": 300}, "method": {"name": "the phonons' Boltzmann equation with three-phonon, four-phonon and isotope scattering, and wave-like tunnelling between branches, on forces from r²SCAN+rVV10", "program": "The DFT code, phono3py 4.13 and FourPhonon 1.3, with our own scripts for the force constants", "known_error": "In our test of r²SCAN near 300 K on 7 crystals with such strongly damped phonons, it was typically a factor of 1.4 from the measured value, and mostly too low."}, "notes": ["The conductivity is a mean over directions, for the perfect lattice as it is at 0 K, whether or not that survives to this temperature.", "The force constants were fitted to the forces in 56 randomly displaced supercells, with Born charges found by perturbation theory with r²SCAN.", "The strongest bonds set the cubic forces' share, which says little of a loosely held atom.", "The carriers' medians are weighted by the heat that each mode carries, and that of the free path needn't be the product of the other two. These medians follow whichever modes still carry the heat, so more scattering can raise them.", "Branches are counted from the lowest at each wavevector.", "The phonons' mesh has 1,331 wavevectors, and a listed mode's share of the heat is that of all its equivalent wavevectors together. The modes nearest Γ also stand for the longer waves that the mesh misses, so their shares, and those of the lowest frequencies, depend on the mesh. The four-phonon rates are sampled at random, so the lifetime and share of a mode that is scattered mostly that way can be far off.", "Tunnelling between branches is in the conductivity, and is left out of the shares of the heat and of the medians.", "Wavevectors q are in the reciprocal axes of the conventional cell.", "The values leave out spin–orbit coupling.", "The remaining notes are on the crystal's structure and ground state.", "The gap of a halide in r²SCAN+rVV10 is typically 25 to 35% too narrow, by our tests.", "With spin–orbit coupling a gap in r²SCAN+rVV10 is usually too narrow, so it needn't be nearer the real one than the gap without."], "caution": "Some of these results are doubtful; see the notes after them.", "values": {"conductivity_W_per_m_K": 0.53, "isotopically_pure_conductivity_W_per_m_K": 0.54, "conductivity_in_100_nm_grains_W_per_m_K": 0.48, "frequency_below_which_heat_is_carried_in_100_nm_grains_cm-1": {"50%": 33, "90%": 234}, "percent_of_heat_by_the_lowest_three_branches_in_100_nm_grains": 69, "lattice_thermal_diffusivity_mm2_per_s": 0.41, "isochoric_heat_capacity_MJ_per_m3_K": 1.29, "heat_carriers": {"median_free_path_nm": 7.4, "median_speed_km_per_s": 1.4, "median_lifetime_ps": 4.4, "percent_of_heat_capacity_that_carries_half_the_heat": 1.6}, "frequency_below_which_heat_is_carried_cm-1": {"50%": 29, "90%": 231}, "percent_of_heat_by_frequency_cm-1": {"0 to 50": 75, "50 to 100": 9, "100 to 150": 3, "150 to 200": 0, "200 to 250": 6, "250 to 300": 7}, "percent_of_heat_by_branch": {"1": 23, "2": 22, "3": 28, "4": 2, "5": 1, "6": 3, "7 to 27": 21}, "modes_that_carry_the_most_heat": [{"branch": 3, "at": "q = (2/11, 0, 0)", "equivalent_wavevectors": 6, "frequency_cm-1": 15, "speed_km_per_s": 2.6, "lifetime_ps": 24, "percent_of_heat": 4.3}, {"branch": 3, "at": "q = (3/11, 1/11, 1/11)", "equivalent_wavevectors": 24, "frequency_cm-1": 26, "speed_km_per_s": 2.6, "lifetime_ps": 7.3, "percent_of_heat": 4.0}, {"branch": 3, "at": "q = (1/11, 1/11, 1/11)", "equivalent_wavevectors": 8, "frequency_cm-1": 15, "speed_km_per_s": 2.8, "lifetime_ps": 13, "percent_of_heat": 4.0}, {"branch": 3, "at": "q = (2/11, 2/11, 0)", "equivalent_wavevectors": 12, "frequency_cm-1": 23, "speed_km_per_s": 2.6, "lifetime_ps": 10, "percent_of_heat": 3.2}, {"branch": 1, "at": "q = (1/11, 1/11, 1/11)", "equivalent_wavevectors": 8, "frequency_cm-1": 7, "speed_km_per_s": 1.4, "lifetime_ps": 39, "percent_of_heat": 3.1}, {"branch": 2, "at": "q = (1/11, 1/11, 1/11)", "equivalent_wavevectors": 8, "frequency_cm-1": 7, "speed_km_per_s": 1.4, "lifetime_ps": 39, "percent_of_heat": 3.1}, {"branch": 3, "at": "q = (3/11, 3/11, 1/11)", "equivalent_wavevectors": 24, "frequency_cm-1": 34, "speed_km_per_s": 2.4, "lifetime_ps": 5.1, "percent_of_heat": 2.1}, {"branch": 3, "at": "q = (4/11, 2/11, 0)", "equivalent_wavevectors": 24, "frequency_cm-1": 34, "speed_km_per_s": 2.3, "lifetime_ps": 4.8, "percent_of_heat": 1.9}], "heat_capacity_weighted_anharmonic_linewidth_percent_of_frequency": 7.4, "cubic_forces_at_classical_thermal_displacements_percent_of_harmonic": 24, "four_phonon_percent_of_heat_carrying_phonons_scattering": 15, "tunnelling_percent_of_conductivity": 22}, "structure": {"cell": {"a": 10.37}, "sites": [["Cs", "8c", 0.25, 0.25, 0.25], ["Te", "4a", 0, 0, 0], ["Cl", "24e", 0.2462, 0, 0]], "relaxed_in": "r²SCAN+rVV10", "starting_structure": "a measured one from the Crystallography Open Database"}, "ground_state": {"method": "r²SCAN+rVV10", "program": "dft", "energy_above_hull_meV_per_atom": 0, "magnetic_order": "none"}, "notes_on_the_results": {"notes": ["The conductivity would be 16% higher without four-phonon scattering, and 1% lower in the relaxation-time approximation.", "Our own correction for the longest sound waves, which phono3py's mesh samples poorly, gives 7% of the conductivity.", "The grains' walls are taken to scatter every phonon. The conductivity in grains includes 0.12 W/(m K) of tunnelling, which was calculated again with the walls' scattering added to the modes' widths.", "Tunnelling isn't calculated again for the mean values without four-phonon scattering and with one isotope of each element, but is held at 0.12 W/(m K).", "By the fitted force constants, the lowest optical mode at Γ is 52 cm⁻¹, with 98% of its kinetic energy on Cs; and the lowest mode of the waves that double the cell, at L, is 30 cm⁻¹, moving the atoms mostly across the wavevector, with 46% of its kinetic energy on Cs, 30% on Cl and 23% on Te. Under 40 cm⁻¹ the fit can be off by tens of cm⁻¹, and can hide a weak instability. A mode can be low because its atoms are heavy, so these shares needn't show which atom is held most loosely.", "At 300 K its phonons are strongly damped. Heat then also shifts their frequencies, which is left out, and can change the value by a third or more.", "A separate calculation of its harmonic spectrum, by frozen waves, found no imaginary mode at its own wavevectors."]}, "run_times": {"this_property": ["Drawing of randomly displaced supercells: 1 s on 4 vCPUs (Intel Xeon).", "r²SCAN+rVV10 single point, 40 runs: from 11 s (27 atoms, 4 k-points) to 22 s (45 atoms, 2 k-points) on 4 vCPUs (AMD EPYC), summing to 11 min.", "r²SCAN+rVV10 single point, 20 runs: from 5 s (27 atoms, 9 k-points) to 13 s (45 atoms, 2×2×2 k-mesh) on 16 vCPUs (AMD EPYC), summing to 2.9 min.", "r²SCAN DFPT permittivity and Born charges with their ground state (9 atoms, 4×4×4 k-mesh, further k-points of its own for the field's response): 19 s on 4 vCPUs (AMD EPYC).", "phono3py and FourPhonon, phonon Boltzmann transport with three-phonon scattering and randomly sampled four-phonon processes, after a fit of force constants to given forces (9 atoms, 1,331 three-phonon q-points): 83 s on 16 vCPUs (AMD EPYC).", "Together these used 1.9 vCPU-hours."]}}